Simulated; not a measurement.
{"material": "amorphous SiO₂/largely crystalline HfO₂ with an oxide layer of 50% Ag and 50% Sn", "family": "dipole layers between amorphous silica and largely crystalline hafnia", "design": {"dopant": "Ag", "codopant": "Sn", "share": 50}, "added_cations_1e14_per_cm2": {"Ag": 3.63, "Sn": 3.63}, "method": "Learned potentials made this structure. NEP89 quenched the two films, and PET-MAD relaxed them, and then, with every mass set to 25 u, melted the middle of the stack at 5000 K, held it at 3200 K for 4.5 ps, cooled it to 1400 K in 9 ps and then to 100 K, and relaxed it. r²SCAN at 500 eV (PAW, Γ point, dipole correction) then relaxed it for up to 12 steps, towards 0.12 eV/Å. Atoms tagged 0 stayed where the potentials put them, and those tagged 2 moved as one body. The undoped stacks' and crystalline oxides' values were calculated beforehand in the DFT code, with the same PAW files. A threshold shift is the vacuum step of a blank, which is the same stack with a layer of HfO₂, less this stack's.", "check_against_measurements": "This method missed its check: for six elements, differences between mean shifts were 0.32 V off, where 0.25 was allowed and predicting no change gives 0.44. That supports a large change's direction, and not its size. The other quantities are unchecked. No measured shift was compared for Ag. No measured shift was compared for Sn.", "limits": "There is no silicon channel, gate metal or fixed charge, and the layer was put at the interface by hand. The potentials have no explicit long-range electrostatics. PET-MAD's energies favour large dipoles more than r²SCAN's do, so it probably exaggerates differences between layers. The slab's free faces can set its gap. The melt's height is fixed by an assumed volume for each oxide, which the added thickness mostly repeats.", "note": "This is one small glass. Its step scatters from glass to glass by 0.6 to 1.2 V, depending on the layer, so only the mean of many is a prediction. A state's shares are as the DFT code divides it among the atoms, and another division would give other shares.", "zero_of_the_shifts": "The blank only adds HfO₂ to HfO₂, which should shift nothing, yet its vacuum step lies 0.26 ± 0.05 V from that of the stack with no layer, for an unknown cause. So the zero of these shifts is unsure by about that much, and those from the blank were mostly more negative than the measured ones.", "threshold_shift_of_all_cells_V": {"mean": -0.548, "standard_error": 0.089, "cells": 108, "mean_from_the_stack_with_no_layer": -0.274}, "r2SCAN": {"vacuum_step_hafnia_less_silica_eV": -1.581, "slab_gap_eV": 1.84, "highest_filled_state_shares": {"Si": 0.07, "O": 0.92, "Hf": 0.0, "Ag": 0.01, "Sn": 0.0}, "lowest_empty_state_shares": {"Si": 0.03, "O": 0.59, "Hf": 0.09, "Ag": 0.13, "Sn": 0.17}, "threshold_shift_V": 0.101, "largest_force_left_eV_per_angstrom": 0.197, "dopants": {"Ag": {"effective_coordination_number": 4.37, "oxygen_bond_angstrom": 2.469, "share_of_its_oxygens_on_Si": 0.42, "share_of_its_oxygens_on_Hf": 0.63}, "Sn": {"effective_coordination_number": 4.48, "oxygen_bond_angstrom": 1.985, "share_of_its_oxygens_on_Si": 0.47, "share_of_its_oxygens_on_Hf": 0.63}}, "Si_O_Si_bridges": 42, "oxygens_on_one_Si": 12, "O_O_bonds": 0}, "structure_from_the_learned_potentials": {"cell_angstrom": [10.5, 10.5, 29.0], "elements": "Si O Si O O O O O O Si O O Si O O O Si O O O Si O O O Si O O O O O Si O Si Si Si Si Si Si O O O O O Si Si O O O Si O O Si O Si Si O O Si O Si O O O O Si O O O O O Si O O Hf O O O O O O O O Hf Hf O Hf O O Hf O O O O O O O O O Hf Hf Hf Hf Hf Hf Hf O Hf O O O O O Hf Hf Hf Hf O O O Hf O O O Hf O O O Hf O O O O O Hf Hf O O O O Hf O Hf O O Ag O Sn O Sn Ag O O O O Ag O Sn Ag Sn O O O", "tags": "001010011000010001111111000001010000111000110110110101100110010001101110211221221112112121212112221212111221111211212211222211222212122112121221111111111111111111", "positions_angstrom": [[4.132, 8.754, 5.922], [2.688, 8.373, 5.22], [7.555, 10.168, 12.678], [7.721, 10.191, 6.283], [7.159, 8.838, 11.872], [3.812, 10.216, 6.53], [1.936, 1.716, 6.041], [5.335, 0.191, 9.318], [2.433, 8.867, 12.028], [5.612, 3.394, 6.634], [0.353, 2.418, 8.13], [10.269, 0.332, 6.636], [8.254, 7.881, 8.458], [9.486, 2.68, 10.323], [8.756, 3.938, 7.893], [3.432, 5.638, 8.34], [9.342, 2.672, 8.724], [4.432, 2.555, 10.277], [0.49, 8.364, 14.48], [7.05, 3.173, 10.733], [3.092, 7.756, 11.067], [5.344, 5.046, 10.325], [4.647, 1.104, 15.566], [2.004, 6.567, 10.502], [0.407, 1.832, 6.592], [3.043, 1.366, 8.31], [9.001, 9.326, 8.44], [4.945, 4.82, 6.211], [0.233, 7.231, 5.542], [8.997, 9.908, 13.44], [9.237, 6.753, 5.98], [3.475, 8.133, 9.54], [8.638, 3.799, 6.266], [2.546, 6.866, 8.965], [3.883, 5.871, 6.785], [1.753, 7.31, 6.068], [9.58, 8.371, 13.729], [5.08, 0.882, 13.994], [2.958, 0.569, 10.74], [9.83, 2.774, 5.765], [2.514, 5.866, 5.89], [5.71, 3.415, 8.238], [8.279, 1.727, 18.135], [8.05, 3.524, 15.882], [7.04, 8.724, 6.064], [8.455, 7.657, 14.661], [6.626, 2.724, 15.932], [8.46, 1.379, 8.246], [5.662, 3.508, 9.87], [7.762, 0.828, 11.58], [4.424, 7.41, 6.81], [7.98, 7.493, 11.523], [5.634, 8.903, 5.26], [5.462, 5.908, 11.677], [8.282, 2.344, 11.429], [9.16, 6.843, 7.603], [8.917, 5.226, 5.552], [4.092, 1.061, 9.604], [8.153, 7.318, 9.938], [3.354, 1.25, 6.742], [6.888, 8.104, 7.586], [9.413, 7.565, 12.304], [7.098, 3.296, 5.969], [4.581, 2.198, 6.23], [8.854, 0.055, 7.396], [1.159, 0.708, 12.593], [3.768, 0.222, 13.279], [1.863, 7.658, 7.687], [7.012, 6.282, 11.971], [4.456, 7.195, 11.759], [2.559, 10.495, 12.203], [8.114, 7.74, 5.318], [8.865, 1.407, 23.725], [1.43, 9.964, 19.107], [6.172, 7.793, 16.576], [6.056, 1.404, 23.776], [8.866, 4.909, 23.723], [1.606, 3.096, 14.129], [1.126, 3.156, 21.964], [3.621, 8.405, 23.726], [1.164, 8.618, 17.612], [2.792, 3.44, 17.108], [8.764, 6.688, 19.698], [10.16, 10.154, 23.352], [7.697, 4.589, 14.69], [7.429, 3.226, 19.125], [3.616, 1.412, 23.721], [7.692, 5.048, 20.048], [7.493, 1.406, 22.253], [10.02, 0.093, 19.129], [3.657, 6.655, 21.767], [1.873, 8.297, 20.197], [8.872, 8.407, 23.726], [2.395, 4.679, 19.915], [4.149, 1.938, 18.685], [3.613, 4.909, 23.727], [6.055, 4.905, 23.777], [3.651, 3.162, 21.767], [10.066, 1.238, 17.191], [4.91, 6.656, 23.352], [4.621, 0.456, 19.868], [2.245, 4.907, 22.251], [2.131, 2.8, 18.898], [2.12, 6.558, 19.203], [10.24, 5.07, 17.456], [6.376, 3.156, 21.963], [10.163, 6.656, 23.348], [7.884, 8.445, 20.003], [2.307, 1.192, 20.187], [8.503, 9.904, 17.2], [6.859, 1.415, 20.141], [8.902, 3.155, 21.769], [2.192, 4.489, 15.369], [4.755, 2.728, 16.872], [7.493, 4.906, 22.252], [7.99, 10.38, 19.187], [8.905, 10.154, 21.768], [0.806, 4.906, 23.774], [0.292, 0.589, 15.423], [4.673, 8.532, 17.642], [0.806, 1.405, 23.78], [6.062, 8.407, 23.778], [6.379, 10.155, 21.96], [4.905, 3.156, 23.35], [3.513, 8.642, 16.02], [8.32, 4.224, 17.35], [6.381, 6.657, 21.966], [4.913, 10.154, 23.351], [1.129, 10.156, 21.964], [3.656, 10.153, 21.769], [0.073, 5.999, 19.376], [8.906, 6.657, 21.766], [5.962, 9.9, 18.718], [2.248, 8.407, 22.252], [2.242, 1.406, 22.253], [4.018, 6.985, 18.613], [5.501, 2.252, 13.246], [1.132, 6.658, 21.958], [4.382, 4.131, 15.43], [10.156, 3.155, 23.352], [2.554, 6.326, 14.706], [7.498, 8.406, 22.254], [0.813, 8.404, 23.775], [1.509, 1.074, 17.774], [4.744, 7.256, 14.411], [6.385, 10.41, 13.794], [5.906, 3.917, 14.171], [0.221, 3.222, 18.194], [0.078, 1.86, 13.909], [1.367, 2.166, 10.358], [4.969, 5.128, 12.992], [5.801, 3.764, 18.322], [9.292, 2.513, 15.629], [3.502, 9.804, 18.759], [2.487, 0.293, 15.638], [8.918, 6.821, 17.64], [1.732, 7.702, 15.897], [4.941, 5.252, 19.954], [8.052, 8.158, 16.463], [0.208, 4.901, 15.623], [1.678, 6.048, 17.274], [9.068, 2.657, 12.818]]}, "structure_after_r2SCAN": {"cell_angstrom": [10.5, 10.5, 29.0], "elements": "Si O Si O O O O O O Si O O Si O O O Si O O O Si O O O Si O O O O O Si O Si Si Si Si Si Si O O O O O Si Si O O O Si O O Si O Si Si O O Si O Si O O O O Si O O O O O Si O O Hf O O O O O O O O Hf Hf O Hf O O Hf O O O O O O O O O Hf Hf Hf Hf Hf Hf Hf O Hf O O O O O Hf Hf Hf Hf O O O Hf O O O Hf O O O Hf O O O O O Hf Hf O O O O Hf O Hf O O Ag O Sn O Sn Ag O O O O Ag O Sn Ag Sn O O O", "tags": "001010011000010001111111000001010000111000110110110101100110010001101110211221221112112121212112221212111221111211212211222211222212122112121221111111111111111111", "positions_angstrom": [[4.132, 8.754, 5.922], [2.688, 8.373, 5.22], [7.118, 10.218, 12.524], [7.721, 10.191, 6.283], [6.877, 8.895, 11.647], [3.812, 10.216, 6.53], [1.936, 1.716, 6.041], [4.866, 0.169, 10.116], [2.077, 9.004, 11.718], [5.612, 3.394, 6.634], [0.353, 2.418, 8.13], [10.269, 0.332, 6.636], [8.254, 7.881, 8.458], [9.29, 2.742, 10.322], [8.756, 3.938, 7.893], [3.432, 5.638, 8.34], [9.342, 2.672, 8.724], [4.115, 2.779, 10.192], [0.012, 8.388, 14.515], [6.783, 3.243, 10.749], [2.937, 7.866, 11.015], [5.122, 5.152, 10.334], [4.117, 0.922, 15.447], [1.92, 6.589, 10.454], [0.407, 1.832, 6.592], [3.043, 1.366, 8.31], [9.001, 9.326, 8.44], [4.945, 4.82, 6.211], [0.233, 7.231, 5.542], [8.463, 9.946, 13.483], [9.237, 6.753, 5.98], [3.497, 8.098, 9.519], [8.638, 3.799, 6.266], [2.546, 6.866, 8.965], [3.883, 5.871, 6.785], [1.753, 7.31, 6.068], [9.102, 8.43, 13.766], [4.537, 0.84, 13.844], [2.335, 1.024, 10.758], [9.83, 2.774, 5.765], [2.514, 5.866, 5.89], [5.71, 3.415, 8.238], [7.583, 1.407, 18.102], [7.434, 3.298, 15.912], [7.04, 8.724, 6.064], [7.98, 7.625, 14.637], [5.978, 2.573, 15.904], [8.46, 1.379, 8.246], [5.459, 3.618, 9.848], [7.53, 0.882, 11.49], [4.424, 7.41, 6.81], [7.721, 7.539, 11.46], [5.634, 8.903, 5.26], [5.206, 5.982, 11.718], [8.039, 2.406, 11.371], [9.16, 6.843, 7.603], [8.917, 5.226, 5.552], [3.74, 1.164, 9.817], [8.063, 7.273, 9.914], [3.354, 1.25, 6.742], [6.888, 8.104, 7.586], [9.084, 7.649, 12.331], [7.098, 3.296, 5.969], [4.581, 2.198, 6.23], [8.854, 0.055, 7.396], [0.544, 0.514, 12.604], [3.191, 0.24, 13.178], [1.863, 7.658, 7.687], [6.749, 6.358, 11.973], [4.194, 7.284, 11.872], [2.001, 10.613, 12.071], [8.114, 7.74, 5.318], [8.132, 1.063, 23.731], [0.716, 9.652, 19.11], [5.562, 7.498, 16.596], [5.323, 1.06, 23.781], [8.133, 4.565, 23.728], [1.087, 2.952, 14.044], [0.393, 2.812, 21.969], [2.888, 8.061, 23.732], [0.348, 8.468, 17.552], [2.145, 3.203, 17.093], [8.063, 6.349, 19.702], [9.427, 9.81, 23.358], [7.133, 4.456, 14.794], [6.782, 2.885, 19.14], [2.883, 1.068, 23.727], [6.974, 4.724, 20.063], [6.76, 1.062, 22.258], [9.34, -0.143, 19.181], [2.924, 6.311, 21.772], [1.154, 7.967, 20.192], [8.139, 8.063, 23.731], [1.699, 4.325, 19.947], [3.476, 1.576, 18.583], [2.88, 4.565, 23.732], [5.322, 4.561, 23.782], [2.918, 2.819, 21.772], [9.412, 0.973, 17.182], [4.177, 6.312, 23.358], [3.884, 0.132, 19.844], [1.512, 4.563, 22.256], [1.483, 2.454, 18.853], [1.465, 6.21, 19.278], [9.61, 4.774, 17.491], [5.643, 2.812, 21.968], [9.43, 6.312, 23.353], [7.195, 8.108, 20.003], [1.674, 0.869, 20.191], [7.868, 9.589, 17.225], [6.209, 1.089, 20.15], [8.169, 2.811, 21.774], [1.589, 4.289, 15.352], [4.1, 2.477, 16.814], [6.76, 4.562, 22.257], [7.329, 10.062, 19.193], [8.172, 9.81, 21.774], [0.073, 4.563, 23.779], [-0.192, 0.517, 15.444], [4.053, 8.195, 17.693], [0.073, 1.061, 23.785], [5.329, 8.063, 23.783], [5.646, 9.811, 21.966], [4.172, 2.812, 23.356], [2.876, 8.392, 16.105], [7.7, 3.927, 17.413], [5.648, 6.313, 21.971], [4.18, 9.81, 23.356], [0.396, 9.812, 21.969], [2.923, 9.809, 21.775], [-0.606, 5.691, 19.42], [8.173, 6.314, 21.771], [5.273, 9.579, 18.737], [1.515, 8.063, 22.258], [1.509, 1.063, 22.258], [3.36, 6.656, 18.663], [4.891, 2.274, 13.195], [0.399, 6.314, 21.964], [3.768, 3.994, 15.433], [9.423, 2.811, 23.358], [1.844, 6.155, 14.731], [6.764, 8.062, 22.259], [0.08, 8.061, 23.781], [0.855, 0.769, 17.806], [3.957, 7.217, 14.338], [5.857, 10.421, 13.542], [5.334, 3.856, 14.217], [-0.434, 2.906, 18.204], [-0.454, 1.704, 13.884], [1.715, 3.277, 10.253], [4.653, 5.178, 12.994], [5.152, 3.406, 18.327], [8.613, 2.233, 15.621], [2.802, 9.44, 18.781], [1.97, 0.115, 15.58], [8.256, 6.501, 17.639], [1.068, 7.519, 15.95], [4.227, 4.851, 19.932], [7.442, 7.854, 16.449], [-0.389, 4.573, 15.679], [1.004, 5.865, 17.338], [8.688, 2.724, 12.819]]}, "run_times": ["melt and quench of 2 cells with the learned potential PET-MAD, 64 runs (162 atoms): 2,588 to 4,811 s each on 4 vCPUs (AMD EPYC, Intel Xeon).", "r²SCAN relaxation, 127 runs (162 atoms): 123 to 1,212 s each on 16 vCPUs (AMD EPYC, Intel Xeon).", "HSE06 single point, 3 runs (162 atoms): 427 to 565 s each on 16 vCPUs (AMD EPYC)."]}